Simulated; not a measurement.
{"formula": "LaPt2Ga3", "space_group": "Cmcm", "property": "relaxed structure and formation energy", "method": {"name": "r²SCAN", "program": "our DFT code", "known_error": "On alloys and other crystals with few anions or none in our tests, it missed measured formation enthalpies by 0.05 eV per atom and volumes by 1.5% on average. Its competing phases and elements may have used any of our builds. Put on one zero, their energies agreed within 0.13 meV per atom in nine of ten, but about one magnetic run in fifty ended in another state."}, "notes": ["The values with spin–orbit coupling rest on a further run, with no atom moved. All the others leave it out. In our tests on six compounds, our DFT code and VASP differed by 0.01 eV per atom on average in the coupling's effect on the formation energy.", "The hull is built from a list of measured and predicted phases of these elements, in the same method. Most of those were relaxed by a learned potential and then loosely by DFT, which in a few left the potential's cell as it was.", "In our tests the cohesive energies of 22 transition metals missed by 0.4 eV per atom on average, and a compound carries its elements' errors in proportion.", "The states at the Fermi level are averaged over about 0.1 eV.", "A label such as Ga1 counts that element's sites, in the structure's order.", "The formation energy is relative to double hcp La, fcc Pt and α-Ga."], "values": {"formation_energy_eV_per_atom": -0.863, "energy_above_hull_meV_per_atom": 115, "cohesive_energy_eV_per_atom": 4.83, "band_gap_eV": 0.0, "states_at_fermi_level_per_eV_per_atom": 0.35, "unenhanced_sommerfeld_coefficient_mJ_per_K2_per_mol_of_atoms": 0.82, "density_g_per_cm3": 10.89, "volume_Å3_per_atom": 18.76, "magnetic_order": "none", "formation_energy_with_spin_orbit_eV_per_atom": -0.847, "band_gap_with_spin_orbit_eV": 0.0, "states_at_fermi_level_with_spin_orbit_per_eV_per_atom": 0.35, "dimensions_of_bonding": 3, "is_polar": false, "nearest_neighbours_Å": {"Pt–Ga": 2.51, "Ga–Ga": 2.52, "La–Ga": 3.21}, "neighbours": {"La": "11 Ga at 3.21 to 3.58 Å, 8 Pt (4 at 3.43 and 4 at 3.75 Å) and 2 La at 3.85 Å", "Pt": "6 Ga (2 at 2.51, 2 at 2.60 and 2 at 2.73 Å), 2 Pt at 2.76 Å and 2 La at 3.43 Å", "Ga1": "4 Ga (2 at 2.52 and 2 at 2.91 Å), 4 Pt at 2.60 Å and 3 La (1 at 3.21 and 2 at 3.58 Å)", "Ga2": "4 Pt (2 at 2.51 and 2 at 2.73 Å), 4 Ga (1 at 2.52, 2 at 3.21 and 1 at 3.44 Å) and 4 La (2 at 3.28, 1 at 3.40 and 1 at 3.56 Å)"}, "lowest_mixture_of_other_formulas": [{"formula": "La2Pt3Ga5", "space_group": "Ibam", "share_of_atoms": 0.417, "formation_energy_eV_per_atom": -1.019, "structure_is_from": "Alexandria"}, {"formula": "LaPt3Ga5", "space_group": "Pnma", "share_of_atoms": 0.375, "formation_energy_eV_per_atom": -0.878, "structure_is_by_analogy": true}, {"formula": "LaPt2Ga2", "space_group": "P4/nmm", "share_of_atoms": 0.208, "formation_energy_eV_per_atom": -1.074, "structure_is_by_analogy": true}], "energy_above_that_mixture_meV_per_atom": 115}, "structure": {"cell": {"a": 9.968, "b": 8.18, "c": 5.523}, "sites": [["La", "4c", 0, 0.1642, 0.25], ["Pt", "8e", 0.2845, 0, 0], ["Ga", "4c", 0, 0.5569, 0.25], ["Ga", "8g", 0.1726, 0.7826, 0.25]], "relaxed_in": "r²SCAN", "before_relaxation": {"source": "a guess, made by putting other elements into a known structure and scaling its cell", "space_group": "Cmcm", "cell": {"a": 10.544, "b": 8.119, "c": 5.324}, "sites": [["La", "4c", 0, 0.1538, 0.25], ["Pt", "8e", 0.2997, 0, 0], ["Ga", "4c", 0, 0.5601, 0.25], ["Ga", "8g", 0.1968, 0.779, 0.25]]}}, "notes_on_the_results": {"notes": ["DFT reaches this structure both by itself and after a learned potential has taken the relaxation's first steps. No distortion of lower symmetry was looked for, except any that an order of spins or orbitals brings, so the crystal may be unstable against one.", "Another structure of this formula, one from Alexandria in space group C2/m, lies 77 meV per atom below the crystal. That structure has a formation energy of −0.940 eV per atom and 19.0 Å³ per atom, and is listed with 18 atoms in its primitive cell. On its own mesh of k-points, that structure's gap is zero in r²SCAN.", "No lower state came from starting with parallel or opposed spins."]}, "run_times": {"relaxation_and_ground_state": ["The learned potential PET-MAD, first guess at the structure, which DFT may not use (12 atoms): 9 s on 4 vCPUs (AMD EPYC).", "Our DFT code, r²SCAN single point, 8 runs (12 atoms): from 17 s (36 k-points, spin-polarised) to 50 s (160 k-points, spin-polarised, light settings) on 4 vCPUs (Intel Xeon), summing to 3.8 min.", "Our DFT code, r²SCAN single point, 5 runs: from 11 s (12 atoms, 420 k-points) to 50 s (24 atoms, 96 k-points, spin-polarised, light settings) on 16 vCPUs (Intel Xeon), summing to 2.3 min.", "Our DFT code, r²SCAN relaxation, 2 runs (12 atoms): 5 s (105 k-points, 2 steps) and 18 s (180 k-points, 5 steps) on 16 vCPUs.", "Our DFT code, r²SCAN relaxation (12 atoms, 72 k-points, 6 steps): 27 s on 4 vCPUs (Intel Xeon).", "Our DFT code, r²SCAN single point with band energies (12 atoms, 192 k-points, bands at 171 k-points): 7 s on 16 vCPUs (AMD EPYC).", "Our DFT code, r²SCAN single point with density of states (12 atoms, 90 k-points, 720-point k-mesh for the density of states): 15 s on 16 vCPUs (Intel Xeon).", "Our DFT code, r²SCAN+SOC single point with density of states (12 atoms, 90 k-points, 720-point k-mesh for the density of states): 24 s on 16 vCPUs (AMD EPYC).", "Together these used 73 vCPU-minutes."]}}